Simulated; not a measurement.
{"defect": "a vacancy of W", "place": "3.1 Å into the monolayer WS₂ from interface 2, monolayer WS₂ over amorphous HfO₂", "stack": "amorphous HfO₂ on monolayer WS₂", "series": ["the W vacancy in a stack of amorphous HfO₂ on monolayer WS₂, by its depth at interface 2, monolayer WS₂ over amorphous HfO₂"], "model": "The clean cell has 198 atoms and is 12.7 × 11.0 Å in the plane. It repeats 6 Å of monolayer WS₂ and 13 Å of amorphous HfO₂, with no vacuum. The periodic stack alternates unstrained monolayer WS₂ with amorphous HfO₂, whose outermost O atoms are 11 Å apart, across van der Waals gaps. One S atom has a weak bond of 2.9 Å to an exposed Hf. The oxide's faces have 2.9 hydroxyl groups per nm². The oxide was melted and quenched alone, between flat walls, on the learned potential NEP89, and then annealed on the learned potential PET-MAD, while a restraint kept the film from polarising along the normal. This one was chosen from 8 that r²SCAN+rVV10 relaxed, by their energies, gaps, built-in fields and odd coordinations. It was made with Mo, of which W then replaced all. r²SCAN+rVV10 aged it by keeping whichever of 294 local disturbances lowered it without ordering the glass further, and relaxed its atoms and its period. It is one model of many possible local structures.", "method": "Plane-wave PAW DFT in our DFT code, with waves that fade out about a cutoff of 510 eV and end at 561, the one k-point (¼, ¼, ¼) and 0.01 eV of Gaussian smearing. The meta-GGA r²SCAN and the screened hybrid HSE06 each relaxed all the atoms, at a fixed lattice. In this stack r²SCAN has rVV10 and HSE06 has D3(BJ), and the others have no dispersion. In the model that corrects for periodic images, the sheet has its bulk crystal's permittivities over one layer's spacing, and a further 0.6 Å of vacuum, with smoothed edges, parts it from the insulator on each side. That width was fitted to the far atoms' potentials in 58 charged states of such stacks with glasses, and in five with h-BN. The learned potential PET-MAD, which knows no charge, relaxed 64 starts near this site and proposed 23 forms. Rough neutral single points, and then the relaxed states' orbitals, suggested which charges could be stable with the Fermi level between about -0.2 and 2.3 eV on HSE06's scale below. No charge past ±4 was tried, nor past ±2 in a cell that differs from the clean one only by an O atom or an added H. r²SCAN relaxed the likeliest forms, and some that were built by rule, with the charge +4, +3, +2, +1, 0, −1, −2, −3 or −4. In each charge that it held, it also relaxed any new form among the lowest two that another learned potential found from those forms and 32 or more distortions. That search had two rounds, whose starts and forms are counted together, repeats included. The second had more and other distortions, and handed up to twice as many forms to r²SCAN. In the end each charge's Gaussian was moved across the layers from the defect's centre, by its fitted dipole over that charge and by 4 Å at most. The dipole was fitted again there, and that correction is the one used unless it gave a lower energy. The forms were then ranked again. HSE06 relaxed the lowest of them and further starts, with the charge +4, +3, +2, +1, 0, −1, −2, −3 or −4. Each charge's lowest state was then solved again, in every functional, with a free spin and a search for lower electronic states. A charge counts only if it stays at the defect. Its periodic images are removed by this study's own solution of Komsa and Pasquarello's model, with a Gaussian charge and a fitted dipole between layers of calculated permittivity, lined up at the far atoms. As a check, HSE06 relaxed each state again in a cell of twice the area, without that search. A layer's band edges are calculated apart, in the same functional on a k-mesh, and lined up by the potential at its inner atoms. They are the bulk material's, and lack a thin layer's confinement, though a monolayer's are those of the lone sheet. A crystal's have r²SCAN's shift from spin–orbit coupling, which nothing else has, and a glass's lie in the tails of its bands. No energy has vibrations or temperature.", "known_errors": "Against 10 measured levels of dangling bonds at Si and SiC under SiO₂, HSE06 was 0.58 eV off on average (28% of the gap). That failed our check, as it did no better between like cases than predicting no change. On Si its +1/0 levels were on average 0.31 eV too low (28%), and its 0/−1 levels 0.13 eV too high (12%). On SiC those of a C adatom over a second-layer C, which may not be the measured centre, were 2.01 eV too high (62%). Against 46 measured levels of main-group defects in bulk crystals, placed in the middle of such stacks' channels, HSE06 gave a value for 43, and was 0.13 eV off on average (7% of the gap). That missed our marks, but beat predicting no change between like cases. Against 24 measured levels of transition metals placed likewise, HSE06 was 0.18 eV off on average (13% of the gap). That passed our check. Against 9 measured levels in insulators, which are less surely assigned, HSE06 gave a value for 7, and was 0.54 eV off on average (8% of the insulator's calculated gap), mostly too low. That missed our marks, but beat predicting no change between like cases. Against 36 measured valence offsets at insulators, HSE06 was 0.73 eV off on average (36% of their size), mostly too low. That missed our marks, but beat predicting no change between like cases. HSE06's isotropic hyperfine couplings were a median of 22% from 9 measured ones. That missed our marks, but beat predicting no change between like cases. A 4×4 k-mesh moved r²SCAN's formation energies of seven defects by up to 0.03 eV (about 1%) in a stack on Si that is 12 Å wide, and a Si vacancy's by 0.18 eV (about 5%) in one of 11 Å. The search for forms had one round unless the method says two, and it can miss a lower one, above all in a glass. After one round, a harder search put some charge over 0.1 eV lower in r²SCAN in 18 of 70 random defects, by 0.55 eV on average (19% of those formation energies) and up to 1.3. After two, a third round did so in 8 of 50 others, by 0.47 eV on average (23% of those formation energies) and up to 1.0. A state with fewer than two unpaired electrons had our DFT code's light search for lower electronic states, and its standard one lowered none of 180 such states. In 139 defects, VASP's r²SCAN levels on the same structures differed by 0.02 eV on average (0.8% of the first layer's HSE06 gap).", "notes": ["In HSE06's charge +3 the stack has rebonded well beyond the defect, and an atom over 5 Å away has moved by over 1 Å. Its energy and levels include that rearrangement.", "A cell of twice the area moves HSE06's energy of charge −4 by -0.23 eV, so the values aren't converged to better than that.", "HSE06's charge +4 has opposed spins, and is a broken-symmetry state.", "At a level outside the gap of monolayer WS₂, one of the two charges would in time give its carrier to those bands. It stays at the defect here, since this thin cell's gap is wider or its own atoms hold it.", "In r²SCAN charge −2 has another spin than in HSE06."], "conventions": "Edges, levels and orbitals count from each functional's own valence edge of monolayer WS₂, where that layer comes nearest to the defect. A formation energy has the Fermi level there, and exchanges atoms with bcc W. A solid element has its r²SCAN structure, a dense k-mesh, and no spin unless it's Cr, Mn, Fe, Co or Ni. A hybrid's energy for a metal is a doubtful zero, as the program often warned there of an unstable state, and its search lowered Co and Ni by 0.1 to 0.3 eV an atom. Atoms keep their numbers in the clean stack. The near atoms' places count from the defect's centre, with z across the layers. Each is at its periodic image nearest that, so a bond may cross the cell's edge. An IAO charge is an atom's charge in our DFT code's intrinsic atomic orbitals. A distortion leaves out any shift of the whole sheet against the film.", "the_site_in_the_clean_stack_in_HSE06": {"atoms": [{"atom": "W26", "bonds_angstrom": ["S 2.381", "S 2.395", "S 2.397", "S 2.402", "S 2.403", "S 2.404"], "iao_charge": 0.43}], "distances_between_its_neighbours_angstrom": [3.1, 3.11, 3.11, 3.14, 3.15, 3.16]}, "band_edges_eV": {"HSE06": {"monolayer WS₂": {"valence": 0.0, "conduction": 2.07}, "amorphous HfO₂": {"valence": -1.35, "conduction": 4.2}}, "HISS": {"monolayer WS₂": {"valence": 0.0, "conduction": 2.15}, "amorphous HfO₂": {"valence": -1.79, "conduction": 4.57}}, "TASK": {"monolayer WS₂": {"valence": 0.0, "conduction": 1.78}, "amorphous HfO₂": {"valence": -0.78, "conduction": 4.54}}, "r²SCAN": {"monolayer WS₂": {"valence": 0.0, "conduction": 1.71}, "amorphous HfO₂": {"valence": -0.88, "conduction": 3.54}}}, "lowest held charges as the Fermi level rises through the gap of monolayer WS₂": {"HSE06": ["+3", "+2", "+1", "0", "−1", "−2", "−3"], "HISS": ["+3", "+2", "+1", "0", "−1", "−2", "−3"], "TASK": ["+2", "0", "−1", "−2"], "r²SCAN": ["+2", "0", "−1", "−2", "−3"]}, "charge_transition_levels": [{"charges": "+4/+3", "eV": {"HSE06": -0.61, "HISS": -0.52, "TASK": -0.6}, "against monolayer WS₂": {"under the valence edge": ["HSE06", "HISS", "TASK"]}, "in_HSE06": {"both_charges_can_be_the_lowest": true, "mass_weighted_distortion_angstrom_root_u": 2.8, "from the edges of monolayer WS₂, eV": {"over_valence": -0.61, "under_conduction": 2.68}, "from the edges of amorphous HfO₂, eV": {"over_valence": 0.75, "under_conduction": 4.81}, "at the fixed atoms of charge +4": {"vertical_level_eV": -0.32, "relaxation_energy_eV": 0.29}, "eV in a cell of twice the area": -0.68}}, {"charges": "+3/+2", "eV": {"HSE06": 0.05, "HISS": 0.07, "TASK": -0.21, "r²SCAN": -0.13}, "against monolayer WS₂": {"in the gap": ["HSE06", "HISS"], "under the valence edge": ["TASK", "r²SCAN"]}, "in_HSE06": {"both_charges_can_be_the_lowest": true, "note": "The two charges differ in their bonds, so the distortion and any relaxation energy include that rebonding, which may have a barrier.", "note_on_the_distortion": "Its largest move is O99's, about 5 Å from the defect, and may be a rearrangement of the stack's own. The atoms within 5 Å of the defect give 7.0 Å√u.", "from the edges of monolayer WS₂, eV": {"over_valence": 0.05, "under_conduction": 2.01}, "from the edges of amorphous HfO₂, eV": {"over_valence": 1.41, "under_conduction": 4.15}, "at the fixed atoms of charge +3": {"vertical_level_eV": 0.06, "relaxation_energy_eV": 0.01}, "at the fixed atoms of charge +2": {"vertical_level_eV": -0.6}, "eV in a cell of twice the area": 0.13}}, {"charges": "+2/+1", "eV": {"HSE06": 0.34, "HISS": 0.3, "TASK": 0.4, "r²SCAN": 0.23}, "against monolayer WS₂": {"in the gap": ["HSE06", "HISS", "TASK", "r²SCAN"]}, "in_HSE06": {"both_charges_can_be_the_lowest": true, "mass_weighted_distortion_angstrom_root_u": 2.0, "from the edges of monolayer WS₂, eV": {"over_valence": 0.34, "under_conduction": 1.72}, "from the edges of amorphous HfO₂, eV": {"over_valence": 1.7, "under_conduction": 3.86}, "at the fixed atoms of charge +2": {"vertical_level_eV": 0.53, "relaxation_energy_eV": 0.18}, "at the fixed atoms of charge +1": {"vertical_level_eV": -0.02}, "eV in a cell of twice the area": 0.25}}, {"charges": "+2/0", "eV": {"HSE06": 0.38, "HISS": 0.41, "TASK": 0.12, "r²SCAN": 0.06}, "against monolayer WS₂": {"in the gap": ["HSE06", "HISS", "TASK", "r²SCAN"]}}, {"charges": "+1/0", "eV": {"HSE06": 0.41, "HISS": 0.52, "TASK": -0.16, "r²SCAN": -0.12}, "against monolayer WS₂": {"in the gap": ["HSE06", "HISS"], "under the valence edge": ["TASK", "r²SCAN"]}, "in_HSE06": {"both_charges_can_be_the_lowest": true, "mass_weighted_distortion_angstrom_root_u": 13.5, "note": "The two charges differ in their bonds, so the distortion and any relaxation energy include that rebonding, which may have a barrier.", "from the edges of monolayer WS₂, eV": {"over_valence": 0.41, "under_conduction": 1.66}, "from the edges of amorphous HfO₂, eV": {"over_valence": 1.76, "under_conduction": 3.79}, "at the fixed atoms of charge +1": {"vertical_level_eV": 0.98, "relaxation_energy_eV": 0.58}, "at the fixed atoms of charge 0": {"vertical_level_eV": -0.33, "relaxation_energy_eV": 0.74}, "eV in a cell of twice the area": 0.39}}, {"charges": "0/−1", "eV": {"HSE06": 0.69, "HISS": 0.67, "TASK": 0.74, "r²SCAN": 0.56}, "against monolayer WS₂": {"in the gap": ["HSE06", "HISS", "TASK", "r²SCAN"]}, "in_HSE06": {"both_charges_can_be_the_lowest": true, "mass_weighted_distortion_angstrom_root_u": 1.8, "from the edges of monolayer WS₂, eV": {"over_valence": 0.69, "under_conduction": 1.38}, "from the edges of amorphous HfO₂, eV": {"over_valence": 2.05, "under_conduction": 3.51}, "at the fixed atoms of charge 0": {"vertical_level_eV": 0.92, "relaxation_energy_eV": 0.22}, "at the fixed atoms of charge −1": {"vertical_level_eV": 0.48, "relaxation_energy_eV": 0.21}, "eV in a cell of twice the area": 0.7}}, {"charges": "−1/−2", "eV": {"HSE06": 1.27, "HISS": 1.29, "TASK": 1.32, "r²SCAN": 1.06}, "against monolayer WS₂": {"in the gap": ["HSE06", "HISS", "TASK", "r²SCAN"]}, "in_HSE06": {"both_charges_can_be_the_lowest": true, "mass_weighted_distortion_angstrom_root_u": 1.9, "from the edges of monolayer WS₂, eV": {"over_valence": 1.27, "under_conduction": 0.79}, "from the edges of amorphous HfO₂, eV": {"over_valence": 2.63, "under_conduction": 2.93}, "at the fixed atoms of charge −1": {"vertical_level_eV": 1.48, "relaxation_energy_eV": 0.21}, "at the fixed atoms of charge −2": {"vertical_level_eV": 1.07, "relaxation_energy_eV": 0.21}, "eV in a cell of twice the area": 1.23}}, {"charges": "−2/−3", "eV": {"HSE06": 1.8, "HISS": 1.91, "TASK": 1.89, "r²SCAN": 1.57}, "against monolayer WS₂": {"in the gap": ["HSE06", "HISS", "r²SCAN"], "over the conduction edge": ["TASK"]}, "in_HSE06": {"both_charges_can_be_the_lowest": true, "mass_weighted_distortion_angstrom_root_u": 2.2, "from the edges of monolayer WS₂, eV": {"over_valence": 1.8, "under_conduction": 0.27}, "from the edges of amorphous HfO₂, eV": {"over_valence": 3.15, "under_conduction": 2.4}, "at the fixed atoms of charge −2": {"vertical_level_eV": 2.06, "relaxation_energy_eV": 0.27}, "at the fixed atoms of charge −3": {"vertical_level_eV": 1.63, "relaxation_energy_eV": 0.16}, "eV in a cell of twice the area": 1.73}}, {"charges": "−3/−4", "eV": {"HSE06": 2.38, "HISS": 2.5, "TASK": 2.52, "r²SCAN": 2.05}, "against monolayer WS₂": {"over the conduction edge": ["HSE06", "HISS", "TASK", "r²SCAN"]}, "in_HSE06": {"both_charges_can_be_the_lowest": true, "mass_weighted_distortion_angstrom_root_u": 2.2, "from the edges of monolayer WS₂, eV": {"over_valence": 2.38, "under_conduction": -0.31}, "from the edges of amorphous HfO₂, eV": {"over_valence": 3.74, "under_conduction": 1.82}, "at the fixed atoms of charge −3": {"vertical_level_eV": 2.63, "relaxation_energy_eV": 0.25}, "at the fixed atoms of charge −4": {"vertical_level_eV": 2.2, "relaxation_energy_eV": 0.18}, "eV in a cell of twice the area": 2.26}}], "U = E(q+1) + E(q−1) − 2E(q), in eV, by q": {"+3": {"HSE06": 0.66, "HISS": 0.59, "TASK": 0.39}, "+2": {"HSE06": 0.29, "HISS": 0.24, "TASK": 0.61, "r²SCAN": 0.36}, "+1": {"HSE06": 0.06, "HISS": 0.21, "TASK": -0.56, "r²SCAN": -0.35}, "0": {"HSE06": 0.29, "HISS": 0.15, "TASK": 0.9, "r²SCAN": 0.67}, "−1": {"HSE06": 0.58, "HISS": 0.62, "TASK": 0.58, "r²SCAN": 0.51}, "−2": {"HSE06": 0.52, "HISS": 0.62, "TASK": 0.57, "r²SCAN": 0.51}, "−3": {"HSE06": 0.59, "HISS": 0.59, "TASK": 0.62, "r²SCAN": 0.48}}, "charge_states": [{"charge": "+4", "formation_energy_eV": {"HSE06": 7.44, "HISS": 7.39}, "in_HSE06": {"net_spin_moment_mu_B": 0, "atoms": [{"atom": "S15", "bonds_angstrom": {"O127": 1.561, "W1": 2.456, "W48": 2.463}, "bond_angles_degrees": [80.4, 117.8, 119.7], "iao_charge": 0.46, "iao_charge_in_the_clean_stack": -0.16}, {"atom": "S14", "bonds_angstrom": {"W23": 2.367, "W12": 2.371}, "bond_angles_degrees": [84.7], "iao_charge": -0.1, "iao_charge_in_the_clean_stack": -0.21}, {"atom": "S28", "bonds_angstrom": {"W38": 2.361, "W6": 2.378}, "bond_angles_degrees": [84.5], "iao_charge": -0.1, "iao_charge_in_the_clean_stack": -0.21}, {"atom": "S27", "bonds_angstrom": {"W6": 2.358, "W38": 2.362}, "bond_angles_degrees": [84.9], "iao_charge": -0.11, "iao_charge_in_the_clean_stack": -0.19}, {"atom": "S13", "bonds_angstrom": {"W12": 2.361, "W23": 2.362}, "bond_angles_degrees": [85.1], "iao_charge": -0.12, "iao_charge_in_the_clean_stack": -0.18}, {"atom": "S16", "bonds_angstrom": {"W48": 2.32, "W1": 2.32}, "bond_angles_degrees": [86.3], "iao_charge": -0.22, "iao_charge_in_the_clean_stack": -0.2}, {"atom": "Hf59", "bonds_angstrom": {"O99": 1.926, "O120": 2.068, "O113": 2.075, "O167": 2.14, "O132": 2.158, "O180": 2.182}, "iao_charge": 1.48, "iao_charge_in_the_clean_stack": 1.55}, {"atom": "O155", "bonds_angstrom": {"H191": 0.966, "Hf53": 2.152, "Hf70": 2.231}, "bond_angles_degrees": [101.5, 104.5, 128.4], "iao_charge": -0.81, "iao_charge_in_the_clean_stack": -0.85}], "distances_across_the_defect_angstrom": {"S28–S27": 2.84, "S14–S13": 2.85, "S15–S16": 2.91, "S28–S16": 3.12, "S27–S13": 3.13, "S14–S16": 3.14}, "new_bonds_angstrom": {"S15–O127": 1.56, "Hf70–O99": 1.99}, "broken_bonds_angstrom": {"Hf59–O155": 3.5, "Hf70–O127": 3.89, "Hf74–O99": 3.31}, "largest_move_of_a_host_atom_angstrom": {"within 5 Å": 1.31, "beyond": 1.38}, "hirshfeld_spins": {"S28": 0.48, "S14": -0.48, "S27": 0.41, "S13": -0.41}, "localised_orbitals": [{"eV": -0.29, "spin": "down", "filling": 0.0, "share_on_the_near_atoms": 0.74, "largest_shares": {"W38": 0.11, "W6": 0.1, "W1": 0.09, "S28": 0.08}}, {"eV": -0.29, "spin": "up", "filling": 0.0, "share_on_the_near_atoms": 0.73, "largest_shares": {"W23": 0.13, "W12": 0.12, "W48": 0.1, "W1": 0.08}}, {"eV": -0.14, "spin": "up", "filling": 0.0, "share_on_the_near_atoms": 0.83, "largest_shares": {"S13": 0.34, "S14": 0.24, "W1": 0.06}}], "included_correction_for_periodic_images_eV": 0.57, "near_atoms_angstrom": {"S16": [-1.47, 0.67, -1.09], "S28": [1.63, 0.73, -1.36], "S27": [1.57, 0.7, 1.48], "S14": [0.03, -2.06, -1.37], "S13": [0.01, -2.01, 1.47], "S15": [-1.67, 0.81, 1.81], "W6": [1.67, 2.61, 0.1], "W1": [-1.68, 2.62, 0.16], "W48": [-3.25, -0.14, 0.17], "W38": [3.28, -0.15, 0.09], "W12": [-1.58, -3.04, 0.06], "W23": [1.61, -3.06, 0.08], "S2": [0.0, 3.44, 1.65], "S44": [-3.12, -1.97, -1.45], "S25": [3.15, -2.01, -1.45], "O127": [-2.17, 1.14, 3.25], "S24": [3.17, -2.02, 1.62], "S43": [-3.16, -2.04, 1.62], "Hf70": [-3.84, 4.33, 4.71], "O99": [-3.85, -4.76, 5.35], "O167": [-4.84, -2.22, 6.39], "H191": [-5.79, -5.03, 4.11], "O155": [-5.93, 5.01, 4.29], "Hf53": [5.03, 4.94, 5.58], "Hf59": [-4.62, -4.25, 7.04], "O113": [-3.68, -3.08, 8.47], "O120": [6.04, -4.24, 6.6], "O132": [-3.03, -5.37, 7.98], "O180": [-5.52, 4.99, 8.0]}}, "change of HSE06's formation energy in a cell of twice the area, eV": 0.11}, {"charge": "+3", "formation_energy_eV": {"HSE06": 6.84, "HISS": 6.87, "r²SCAN": 6.87}, "in_HSE06": {"net_spin_moment_mu_B": 1, "atoms": [{"atom": "S15", "bonds_angstrom": {"O127": 1.574, "W1": 2.458, "W48": 2.463}, "bond_angles_degrees": [80.0, 118.2, 120.0], "iao_charge": 0.44, "iao_charge_in_the_clean_stack": -0.16}, {"atom": "S14", "bonds_angstrom": {"W23": 2.367, "W12": 2.386}, "bond_angles_degrees": [82.9], "iao_charge": -0.12, "iao_charge_in_the_clean_stack": -0.21}, {"atom": "S28", "bonds_angstrom": {"W38": 2.324, "W6": 2.421}, "bond_angles_degrees": [81.3], "iao_charge": -0.24, "iao_charge_in_the_clean_stack": -0.21}, {"atom": "S27", "bonds_angstrom": {"W6": 2.312, "W38": 2.392}, "bond_angles_degrees": [82.2], "iao_charge": -0.22, "iao_charge_in_the_clean_stack": -0.19}, {"atom": "S13", "bonds_angstrom": {"W12": 2.348, "W23": 2.366}, "bond_angles_degrees": [83.7], "iao_charge": -0.18, "iao_charge_in_the_clean_stack": -0.18}, {"atom": "S16", "bonds_angstrom": {"W48": 2.321, "W1": 2.322}, "bond_angles_degrees": [85.8], "iao_charge": -0.21, "iao_charge_in_the_clean_stack": -0.2}, {"atom": "Hf59", "bonds_angstrom": {"O99": 1.924, "O120": 2.064, "O113": 2.079, "O167": 2.139, "O132": 2.16, "O180": 2.185}, "iao_charge": 1.48, "iao_charge_in_the_clean_stack": 1.55}, {"atom": "O155", "bonds_angstrom": {"H191": 0.965, "Hf53": 2.144, "Hf70": 2.232}, "bond_angles_degrees": [102.4, 105.5, 129.4], "iao_charge": -0.81, "iao_charge_in_the_clean_stack": -0.85}], "distances_across_the_defect_angstrom": {"S15–S16": 2.91, "S14–S13": 2.95, "S28–S27": 3.07, "S27–S13": 3.14, "S14–S16": 3.15, "S28–S16": 3.16}, "new_bonds_angstrom": {"S15–O127": 1.57, "Hf70–O99": 2.0}, "broken_bonds_angstrom": {"Hf59–O155": 3.49, "Hf70–O127": 3.79, "Hf74–O99": 3.32}, "largest_move_of_a_host_atom_angstrom": {"within 5 Å": 1.24, "beyond": 1.38}, "hirshfeld_spins": {"S14": 0.48, "S13": 0.26, "S28": 0.17, "S27": 0.08}, "hyperfine_couplings_MHz": [{"atom": "S14", "isotope": "S-33", "isotropic": 22.2, "principal_values": [-33.4, -31.3, 131.3]}, {"atom": "S13", "isotope": "S-33", "isotropic": 14.7, "principal_values": [-14.6, -14.2, 72.8]}, {"atom": "S28", "isotope": "S-33", "isotropic": 12.1, "principal_values": [-7.6, -6.2, 50.2]}, {"atom": "S27", "isotope": "S-33", "isotropic": 7.2, "principal_values": [-2.5, -2.3, 26.4]}], "localised_orbitals": [{"eV": -1.09, "spin": "up", "filling": 1.0, "share_on_the_near_atoms": 0.55, "largest_shares": {"S28": 0.15, "S27": 0.15, "W20": 0.05, "W6": 0.04}}, {"eV": -0.93, "spin": "down", "filling": 1.0, "share_on_the_near_atoms": 0.74, "largest_shares": {"S28": 0.25, "S27": 0.19, "S13": 0.08, "S14": 0.06}}, {"eV": 0.0, "spin": "down", "filling": 0.0, "share_on_the_near_atoms": 0.83, "largest_shares": {"S14": 0.38, "S13": 0.19, "S28": 0.12}}, {"eV": 0.13, "spin": "up", "filling": 0.0, "share_on_the_near_atoms": 0.76, "largest_shares": {"W48": 0.16, "W1": 0.13, "W12": 0.11, "S27": 0.06}}, {"eV": 0.17, "spin": "down", "filling": 0.0, "share_on_the_near_atoms": 0.77, "largest_shares": {"W12": 0.12, "W48": 0.11, "W23": 0.1, "W1": 0.09}}], "included_correction_for_periodic_images_eV": 0.32, "near_atoms_angstrom": {"S16": [-1.51, 0.72, -1.05], "S27": [1.52, 0.79, 1.56], "S28": [1.61, 0.79, -1.51], "S13": [-0.05, -1.92, 1.48], "S14": [-0.04, -2.04, -1.47], "S15": [-1.73, 0.85, 1.84], "W6": [1.58, 2.59, 0.11], "W38": [3.14, -0.07, 0.02], "W1": [-1.73, 2.67, 0.19], "W48": [-3.3, -0.07, 0.19], "W23": [1.52, -2.97, 0.04], "W12": [-1.63, -2.94, 0.07], "S2": [-0.06, 3.5, 1.67], "S25": [3.07, -1.96, -1.49], "S24": [3.08, -1.94, 1.56], "S44": [-3.19, -1.9, -1.43], "S43": [-3.23, -1.98, 1.63], "O127": [-2.21, 1.17, 3.3], "Hf70": [-3.82, 4.31, 4.69], "O99": [-3.83, -4.79, 5.35], "O167": [-4.82, -2.24, 6.39], "H191": [-5.79, -5.07, 4.07], "O155": [-5.91, 4.98, 4.3], "Hf53": [5.06, 4.92, 5.58], "Hf59": [-4.6, -4.27, 7.03], "O113": [-3.66, -3.1, 8.46], "O120": [6.06, -4.26, 6.61], "O132": [-3.01, -5.39, 7.98], "O180": [-5.5, 4.97, 8.0]}}, "change of HSE06's formation energy in a cell of twice the area, eV": 0.04, "higher_forms_without_the_electronic_search": {"r²SCAN": [{"eV_higher": 0.53, "net_spin_moment_mu_B": 1, "new_bonds_angstrom": {"S15–O127": 1.57, "S27–S28": 2.11, "Hf70–O99": 2.01}, "broken_bonds_angstrom": {"Hf52–O143": 3.41, "Hf59–O155": 3.45, "Hf70–O127": 3.8, "Hf74–O99": 3.28}}]}}, {"charge": "+2", "formation_energy_eV": {"HSE06": 6.89, "HISS": 6.94, "r²SCAN": 6.73}, "in_HSE06": {"net_spin_moment_mu_B": 0, "atoms": [{"atom": "S15", "bonds_angstrom": {"O127": 1.571, "W1": 2.447, "W48": 2.487}, "bond_angles_degrees": [79.2, 117.6, 122.2], "iao_charge": 0.45, "iao_charge_in_the_clean_stack": -0.16}, {"atom": "S14", "bonds_angstrom": {"W23": 2.321, "W12": 2.394}, "bond_angles_degrees": [81.2], "iao_charge": -0.31, "iao_charge_in_the_clean_stack": -0.21}, {"atom": "S28", "bonds_angstrom": {"W38": 2.32, "W6": 2.409}, "bond_angles_degrees": [80.8], "iao_charge": -0.31, "iao_charge_in_the_clean_stack": -0.21}, {"atom": "S27", "bonds_angstrom": {"W6": 2.306, "W38": 2.383}, "bond_angles_degrees": [81.6], "iao_charge": -0.24, "iao_charge_in_the_clean_stack": -0.19}, {"atom": "S13", "bonds_angstrom": {"W12": 2.309, "W23": 2.391}, "bond_angles_degrees": [81.5], "iao_charge": -0.24, "iao_charge_in_the_clean_stack": -0.18}, {"atom": "S16", "bonds_angstrom": {"W48": 2.317, "W1": 2.323}, "bond_angles_degrees": [85.3], "iao_charge": -0.18, "iao_charge_in_the_clean_stack": -0.2}, {"atom": "Hf70", "bonds_angstrom": {"O128": 1.883, "O126": 1.934, "O137": 2.025, "O155": 2.093, "S30": 2.885}, "iao_charge": 1.53, "iao_charge_in_the_clean_stack": 1.48}, {"atom": "O127", "bonds_angstrom": {"S15": 1.571, "Hf89": 2.223}, "bond_angles_degrees": [128.9], "iao_charge": -0.83, "iao_charge_in_the_clean_stack": -0.72}], "distances_across_the_defect_angstrom": {"S15–S16": 2.91, "S14–S13": 3.11, "S28–S27": 3.11, "S28–S16": 3.16, "S14–S16": 3.17, "S15–S27": 3.23}, "new_bonds_angstrom": {"S15–O127": 1.57}, "broken_bonds_angstrom": {"Hf70–O127": 3.32}, "largest_move_of_a_host_atom_angstrom": {"within 5 Å": 1.13, "beyond": 0.58}, "localised_orbitals": [{"eV": -0.82, "spin": "both", "filling": 1.0, "share_on_the_near_atoms": 0.61, "largest_shares": {"S27": 0.1, "S13": 0.09, "S28": 0.09, "S14": 0.09}}, {"eV": -0.46, "spin": "both", "filling": 1.0, "share_on_the_near_atoms": 0.78, "largest_shares": {"S14": 0.24, "S28": 0.23, "S13": 0.12, "S27": 0.1}}, {"eV": 0.44, "spin": "both", "filling": 0.0, "share_on_the_near_atoms": 0.76, "largest_shares": {"W48": 0.15, "W1": 0.14, "S13": 0.08, "S27": 0.07}}, {"eV": 0.64, "spin": "both", "filling": 0.0, "share_on_the_near_atoms": 0.77, "largest_shares": {"W38": 0.12, "W6": 0.12, "W23": 0.11, "W12": 0.09}}, {"eV": 1.13, "spin": "both", "filling": 0.0, "share_on_the_near_atoms": 0.79, "largest_shares": {"W1": 0.1, "W48": 0.1, "S16": 0.09, "W38": 0.09}}], "included_correction_for_periodic_images_eV": 0.16, "near_atoms_angstrom": {"S16": [-1.47, 0.75, -1.01], "S27": [1.52, 0.86, 1.57], "S28": [1.64, 0.92, -1.54], "S13": [-0.1, -1.95, 1.6], "S14": [-0.08, -2.06, -1.51], "S15": [-1.7, 0.9, 1.89], "W6": [1.57, 2.65, 0.13], "W38": [3.11, 0.01, 0.01], "W1": [-1.72, 2.7, 0.23], "W23": [1.45, -2.89, 0.03], "W48": [-3.28, -0.03, 0.21], "W12": [-1.62, -2.88, 0.13], "S25": [3.03, -1.88, -1.49], "S24": [3.02, -1.86, 1.55], "S2": [-0.07, 3.55, 1.7], "S44": [-3.19, -1.85, -1.39], "S43": [-3.26, -1.92, 1.66], "O127": [-2.14, 1.26, 3.35], "S30": [-3.33, 3.63, 1.72], "Hf89": [-1.39, 0.45, 5.28], "O128": [-1.99, 4.54, 4.25], "O137": [-4.61, 2.1, 4.3], "Hf70": [-3.74, 3.91, 4.56], "O126": [-3.6, 3.15, 6.33], "O155": [-5.36, 5.22, 4.7]}}, "change of HSE06's formation energy in a cell of twice the area, eV": 0.11, "higher_forms_without_the_electronic_search": {"r²SCAN": [{"eV_higher": 0.61, "net_spin_moment_mu_B": 0, "new_bonds_angstrom": {"S13–S14": 2.05, "S15–O127": 1.59}, "broken_bonds_angstrom": {"Hf70–O127": 3.37}}, {"eV_higher": 0.89, "net_spin_moment_mu_B": 0}, {"eV_higher": 1.08, "net_spin_moment_mu_B": 0, "new_bonds_angstrom": {"S27–S28": 2.09}}, {"eV_higher": 1.87, "net_spin_moment_mu_B": 0, "new_bonds_angstrom": {"S14–S16": 2.09, "S16–S28": 2.09}, "broken_bonds_angstrom": {"W1–S16": 3.69, "S16–W48": 3.64}}]}}, {"charge": "+1", "formation_energy_eV": {"HSE06": 7.23, "HISS": 7.24, "r²SCAN": 6.97}, "in_HSE06": {"net_spin_moment_mu_B": 1, "atoms": [{"atom": "S15", "bonds_angstrom": {"O127": 1.592, "W1": 2.445, "W48": 2.488}, "bond_angles_degrees": [79.2, 117.8, 122.4], "iao_charge": 0.42, "iao_charge_in_the_clean_stack": -0.16}, {"atom": "S14", "bonds_angstrom": {"W23": 2.321, "W12": 2.396}, "bond_angles_degrees": [81.5], "iao_charge": -0.34, "iao_charge_in_the_clean_stack": -0.21}, {"atom": "S28", "bonds_angstrom": {"W38": 2.318, "W6": 2.409}, "bond_angles_degrees": [80.9], "iao_charge": -0.33, "iao_charge_in_the_clean_stack": -0.21}, {"atom": "S27", "bonds_angstrom": {"W6": 2.321, "W38": 2.359}, "bond_angles_degrees": [81.9], "iao_charge": -0.28, "iao_charge_in_the_clean_stack": -0.19}, {"atom": "S13", "bonds_angstrom": {"W12": 2.343, "W23": 2.354}, "bond_angles_degrees": [81.9], "iao_charge": -0.29, "iao_charge_in_the_clean_stack": -0.18}, {"atom": "S16", "bonds_angstrom": {"W1": 2.3, "W48": 2.317}, "bond_angles_degrees": [85.8], "iao_charge": -0.17, "iao_charge_in_the_clean_stack": -0.2}, {"atom": "W48", "bonds_angstrom": {"S16": 2.317, "S46": 2.354, "S43": 2.38, "S47": 2.392, "S44": 2.428, "S15": 2.488}, "iao_charge": 0.46, "iao_charge_in_the_clean_stack": 0.42}, {"atom": "Hf70", "bonds_angstrom": {"O128": 1.881, "O126": 1.946, "O137": 2.03, "O155": 2.092, "S30": 2.827}, "iao_charge": 1.52, "iao_charge_in_the_clean_stack": 1.48}], "distances_across_the_defect_angstrom": {"S15–S16": 2.88, "S14–S13": 3.1, "S28–S27": 3.12, "S14–S16": 3.14, "S28–S16": 3.16, "S15–S27": 3.25}, "new_bonds_angstrom": {"S15–O127": 1.59}, "broken_bonds_angstrom": {"Hf70–O127": 3.23}, "largest_move_of_a_host_atom_angstrom": {"within 5 Å": 1.08, "beyond": 0.54}, "hirshfeld_spins": {"W48": 0.3, "W1": 0.21, "W12": 0.12, "S13": 0.1}, "hyperfine_couplings_MHz": [{"atom": "W48", "isotope": "W-183", "isotropic": -26.4, "principal_values": [-46.1, -22.9, -10.1]}, {"atom": "W1", "isotope": "W-183", "isotropic": -19.2, "principal_values": [-33.0, -15.9, -8.8]}, {"atom": "S27", "isotope": "S-33", "isotropic": 7.2, "principal_values": [-4.0, -3.2, 28.8]}, {"atom": "S13", "isotope": "S-33", "isotropic": 6.2, "principal_values": [-5.3, -4.6, 28.6]}], "localised_orbitals": [{"eV": -0.5, "spin": "down", "filling": 1.0, "share_on_the_near_atoms": 0.66, "largest_shares": {"S28": 0.14, "S27": 0.12, "S13": 0.12, "S14": 0.08}}, {"eV": -0.22, "spin": "up", "filling": 1.0, "share_on_the_near_atoms": 0.79, "largest_shares": {"S14": 0.28, "S28": 0.2, "S13": 0.15, "S27": 0.1}}, {"eV": -0.13, "spin": "down", "filling": 1.0, "share_on_the_near_atoms": 0.8, "largest_shares": {"S14": 0.25, "S28": 0.19, "S13": 0.16, "S27": 0.12}}, {"eV": 0.12, "spin": "up", "filling": 1.0, "share_on_the_near_atoms": 0.75, "largest_shares": {"W48": 0.16, "W1": 0.12, "W12": 0.09, "S13": 0.08}}, {"eV": 0.87, "spin": "down", "filling": 0.0, "share_on_the_near_atoms": 0.77, "largest_shares": {"W48": 0.14, "W1": 0.14, "W12": 0.08, "S13": 0.07}}, {"eV": 0.92, "spin": "up", "filling": 0.0, "share_on_the_near_atoms": 0.76, "largest_shares": {"W6": 0.14, "S16": 0.11, "W38": 0.09, "W12": 0.09}}, {"eV": 0.99, "spin": "down", "filling": 0.0, "share_on_the_near_atoms": 0.77, "largest_shares": {"W6": 0.13, "W38": 0.12, "W23": 0.1, "W12": 0.09}}], "included_correction_for_periodic_images_eV": 0.02, "near_atoms_angstrom": {"S16": [-1.48, 0.81, -0.98], "S27": [1.54, 0.94, 1.58], "S28": [1.63, 0.99, -1.53], "S14": [-0.12, -1.98, -1.49], "S13": [-0.11, -1.91, 1.61], "S15": [-1.69, 0.94, 1.89], "W38": [3.09, 0.1, 0.02], "W6": [1.54, 2.74, 0.12], "W23": [1.4, -2.83, 0.05], "W1": [-1.74, 2.75, 0.24], "W12": [-1.68, -2.81, 0.13], "W48": [-3.29, 0.01, 0.22], "S25": [2.98, -1.8, -1.47], "S24": [2.99, -1.78, 1.55], "S44": [-3.23, -1.8, -1.39], "S2": [-0.07, 3.61, 1.69], "S43": [-3.29, -1.88, 1.67], "O127": [-2.12, 1.29, 3.38], "S47": [-4.8, 0.92, -1.39], "S30": [-3.36, 3.68, 1.72], "S46": [-4.93, 0.9, 1.66], "O128": [-1.99, 4.55, 4.28], "O137": [-4.62, 2.05, 4.3], "Hf70": [-3.72, 3.86, 4.52], "O126": [-3.59, 3.11, 6.32], "O155": [-5.3, 5.21, 4.72]}}, "change of HSE06's formation energy in a cell of twice the area, eV": 0.02, "higher_forms_without_the_electronic_search": {"r²SCAN": [{"eV_higher": 0.41, "net_spin_moment_mu_B": 1, "new_bonds_angstrom": {"S13–S14": 2.07}}, {"eV_higher": 1.43, "net_spin_moment_mu_B": 1, "new_bonds_angstrom": {"S14–S16": 2.09, "S16–S28": 2.09}, "broken_bonds_angstrom": {"W1–S16": 3.68, "S16–W48": 3.63}}]}}, {"charge": "0", "formation_energy_eV": {"HSE06": 7.64, "HISS": 7.76, "r²SCAN": 6.85}, "in_HSE06": {"net_spin_moment_mu_B": 0, "atoms": [{"atom": "S15", "bonds_angstrom": {"W48": 2.33, "W1": 2.331}, "bond_angles_degrees": [81.9], "iao_charge": -0.21, "iao_charge_in_the_clean_stack": -0.16}, {"atom": "S14", "bonds_angstrom": {"W12": 2.3, "W23": 2.409}, "bond_angles_degrees": [81.3], "iao_charge": -0.28, "iao_charge_in_the_clean_stack": -0.21}, {"atom": "S28", "bonds_angstrom": {"W6": 2.316, "W38": 2.391}, "bond_angles_degrees": [81.0], "iao_charge": -0.28, "iao_charge_in_the_clean_stack": -0.21}, {"atom": "S27", "bonds_angstrom": {"W38": 2.315, "W6": 2.39}, "bond_angles_degrees": [81.1], "iao_charge": -0.28, "iao_charge_in_the_clean_stack": -0.19}, {"atom": "S13", "bonds_angstrom": {"W23": 2.301, "W12": 2.408}, "bond_angles_degrees": [81.3], "iao_charge": -0.27, "iao_charge_in_the_clean_stack": -0.18}, {"atom": "S16", "bonds_angstrom": {"W48": 2.37, "W1": 2.377}, "bond_angles_degrees": [80.1], "iao_charge": -0.34, "iao_charge_in_the_clean_stack": -0.2}], "distances_across_the_defect_angstrom": {"S14–S13": 3.09, "S15–S16": 3.1, "S28–S27": 3.11, "S15–S13": 3.21, "S15–S27": 3.23, "S14–S28": 3.23}, "largest_move_of_a_host_atom_angstrom": {"within 5 Å": 0.48, "beyond": 0.28}, "localised_orbitals": [{"eV": -0.26, "spin": "both", "filling": 1.0, "share_on_the_near_atoms": 0.78, "largest_shares": {"S16": 0.24, "S13": 0.14, "S27": 0.1, "S14": 0.09}}, {"eV": -0.2, "spin": "both", "filling": 1.0, "share_on_the_near_atoms": 0.78, "largest_shares": {"S27": 0.18, "S16": 0.16, "S13": 0.13, "S28": 0.11}}, {"eV": 0.78, "spin": "both", "filling": 0.0, "share_on_the_near_atoms": 0.78, "largest_shares": {"W1": 0.14, "W48": 0.14, "S14": 0.07, "W12": 0.07}}, {"eV": 0.88, "spin": "both", "filling": 0.0, "share_on_the_near_atoms": 0.77, "largest_shares": {"W38": 0.13, "W23": 0.13, "W6": 0.1, "W12": 0.08}}, {"eV": 1.49, "spin": "both", "filling": 0.0, "share_on_the_near_atoms": 0.8, "largest_shares": {"W1": 0.08, "W12": 0.08, "W6": 0.08, "W48": 0.08}}], "included_correction_for_periodic_images_eV": 0.0, "near_atoms_angstrom": {"S14": [-0.14, -1.73, -1.47], "S15": [-1.62, 0.97, 1.3], "S28": [1.47, 1.08, -1.46], "S13": [-0.1, -1.84, 1.62], "S27": [1.59, 1.11, 1.64], "S16": [-1.9, 1.18, -1.78], "W23": [1.42, -2.68, 0.1], "W38": [3.07, 0.21, 0.1], "W12": [-1.65, -2.68, -0.02], "W6": [1.53, 2.86, 0.02], "W48": [-3.28, 0.2, -0.13], "W1": [-1.76, 2.84, -0.09], "S25": [2.97, -1.65, -1.43], "S24": [3.03, -1.68, 1.61], "S43": [-3.24, -1.64, 1.45], "S2": [-0.15, 3.68, 1.51], "S44": [-3.25, -1.71, -1.59]}}, "change of HSE06's formation energy in a cell of twice the area, eV": 0.0, "higher_forms_without_the_electronic_search": {"r²SCAN": [{"eV_higher": 0.36, "net_spin_moment_mu_B": 0, "new_bonds_angstrom": {"S15–S16": 2.06}}, {"eV_higher": 0.42, "net_spin_moment_mu_B": 0, "new_bonds_angstrom": {"S13–S14": 2.05}}, {"eV_higher": 0.78, "net_spin_moment_mu_B": 0, "new_bonds_angstrom": {"S15–O127": 1.7}}, {"eV_higher": 1.78, "net_spin_moment_mu_B": 0, "new_bonds_angstrom": {"S14–S16": 2.1, "S16–S28": 2.1}, "broken_bonds_angstrom": {"W1–S16": 3.91, "S16–W48": 3.86}}]}}, {"charge": "−1", "formation_energy_eV": {"HSE06": 8.34, "HISS": 8.43, "r²SCAN": 7.41}, "in_HSE06": {"net_spin_moment_mu_B": 1, "atoms": [{"atom": "S15", "bonds_angstrom": {"W1": 2.314, "W48": 2.33}, "bond_angles_degrees": [82.5], "iao_charge": -0.21, "iao_charge_in_the_clean_stack": -0.16}, {"atom": "S14", "bonds_angstrom": {"W12": 2.332, "W23": 2.37}, "bond_angles_degrees": [81.7], "iao_charge": -0.33, "iao_charge_in_the_clean_stack": -0.21}, {"atom": "S28", "bonds_angstrom": {"W6": 2.339, "W38": 2.358}, "bond_angles_degrees": [81.3], "iao_charge": -0.33, "iao_charge_in_the_clean_stack": -0.21}, {"atom": "S27", "bonds_angstrom": {"W38": 2.318, "W6": 2.385}, "bond_angles_degrees": [81.2], "iao_charge": -0.31, "iao_charge_in_the_clean_stack": -0.19}, {"atom": "S13", "bonds_angstrom": {"W23": 2.3, "W12": 2.405}, "bond_angles_degrees": [81.6], "iao_charge": -0.3, "iao_charge_in_the_clean_stack": -0.18}, {"atom": "S16", "bonds_angstrom": {"W48": 2.371, "W1": 2.376}, "bond_angles_degrees": [80.4], "iao_charge": -0.36, "iao_charge_in_the_clean_stack": -0.2}, {"atom": "W48", "bonds_angstrom": {"S15": 2.33, "S16": 2.371, "S46": 2.391, "S47": 2.395, "S44": 2.399, "S43": 2.427}, "iao_charge": 0.5, "iao_charge_in_the_clean_stack": 0.42}], "distances_across_the_defect_angstrom": {"S15–S16": 3.05, "S14–S13": 3.09, "S28–S27": 3.12, "S15–S13": 3.17, "S15–S27": 3.21, "S14–S28": 3.31}, "largest_move_of_a_host_atom_angstrom": {"within 5 Å": 0.48, "beyond": 0.31}, "hirshfeld_spins": {"W48": 0.28, "W1": 0.24, "W12": 0.13, "S14": 0.08}, "hyperfine_couplings_MHz": [{"atom": "W48", "isotope": "W-183", "isotropic": -13.3, "principal_values": [-31.9, -10.8, 2.8]}, {"atom": "W1", "isotope": "W-183", "isotropic": -10.5, "principal_values": [-26.3, -7.8, 2.6]}, {"atom": "S14", "isotope": "S-33", "isotropic": 6.3, "principal_values": [-3.3, -2.8, 25.1]}, {"atom": "S15", "isotope": "S-33", "isotropic": -6.4, "principal_values": [-22.5, 0.9, 2.6]}], "localised_orbitals": [{"eV": 0.21, "spin": "down", "filling": 1.0, "share_on_the_near_atoms": 0.79, "largest_shares": {"S16": 0.2, "S27": 0.17, "S28": 0.12, "S13": 0.1}}, {"eV": 0.27, "spin": "up", "filling": 1.0, "share_on_the_near_atoms": 0.79, "largest_shares": {"S16": 0.37, "S15": 0.13, "S13": 0.09, "S14": 0.06}}, {"eV": 0.28, "spin": "down", "filling": 1.0, "share_on_the_near_atoms": 0.8, "largest_shares": {"S16": 0.18, "S13": 0.17, "S14": 0.14, "S27": 0.11}}, {"eV": 0.61, "spin": "up", "filling": 1.0, "share_on_the_near_atoms": 0.78, "largest_shares": {"W48": 0.16, "W1": 0.14, "W12": 0.08, "S14": 0.08}}, {"eV": 1.34, "spin": "up", "filling": 0.0, "share_on_the_near_atoms": 0.76, "largest_shares": {"W38": 0.12, "W6": 0.12, "W23": 0.09, "S15": 0.09}}, {"eV": 1.36, "spin": "down", "filling": 0.0, "share_on_the_near_atoms": 0.77, "largest_shares": {"W1": 0.12, "W48": 0.12, "W6": 0.08, "W12": 0.08}}, {"eV": 1.41, "spin": "down", "filling": 0.0, "share_on_the_near_atoms": 0.77, "largest_shares": {"W23": 0.13, "W38": 0.12, "W6": 0.09, "W12": 0.09}}], "included_correction_for_periodic_images_eV": 0.07, "near_atoms_angstrom": {"S15": [-1.63, 0.97, 1.28], "S14": [-0.18, -1.76, -1.51], "S28": [1.48, 1.1, -1.49], "S13": [-0.14, -1.81, 1.58], "S27": [1.56, 1.13, 1.62], "S16": [-1.92, 1.17, -1.75], "W23": [1.35, -2.68, 0.05], "W38": [3.03, 0.25, 0.06], "W12": [-1.73, -2.66, -0.02], "W6": [1.48, 2.89, 0.02], "W48": [-3.32, 0.18, -0.12], "W1": [-1.8, 2.84, -0.06], "S25": [2.92, -1.63, -1.46], "S24": [2.96, -1.65, 1.56], "S43": [-3.3, -1.65, 1.48], "S2": [-0.18, 3.7, 1.53], "S44": [-3.31, -1.71, -1.58], "S46": [-4.89, 1.04, 1.47], "S47": [-4.98, 1.12, -1.57]}}, "change of HSE06's formation energy in a cell of twice the area, eV": 0.01, "higher_forms_without_the_electronic_search": {"r²SCAN": [{"eV_higher": 0.56, "net_spin_moment_mu_B": 1, "new_bonds_angstrom": {"S15–S16": 2.06}}, {"eV_higher": 0.64, "net_spin_moment_mu_B": 1, "new_bonds_angstrom": {"S27–S28": 2.06}}, {"eV_higher": 0.72, "net_spin_moment_mu_B": 1, "new_bonds_angstrom": {"S13–S14": 2.07}}, {"eV_higher": 1.62, "net_spin_moment_mu_B": 1, "new_bonds_angstrom": {"S15–O127": 1.77}}, {"eV_higher": 1.92, "net_spin_moment_mu_B": 1, "new_bonds_angstrom": {"S14–S16": 2.09, "S16–S28": 2.09}, "broken_bonds_angstrom": {"W1–S16": 3.91, "S16–W48": 3.85}}]}}, {"charge": "−2", "formation_energy_eV": {"HSE06": 9.61, "HISS": 9.71, "r²SCAN": 8.47}, "in_HSE06": {"net_spin_moment_mu_B": 2, "atoms": [{"atom": "S15", "bonds_angstrom": {"W48": 2.31, "W1": 2.311}, "bond_angles_degrees": [83.1], "iao_charge": -0.24, "iao_charge_in_the_clean_stack": -0.16}, {"atom": "S14", "bonds_angstrom": {"W12": 2.324, "W23": 2.371}, "bond_angles_degrees": [81.9], "iao_charge": -0.35, "iao_charge_in_the_clean_stack": -0.21}, {"atom": "S28", "bonds_angstrom": {"W6": 2.335, "W38": 2.36}, "bond_angles_degrees": [81.7], "iao_charge": -0.35, "iao_charge_in_the_clean_stack": -0.21}, {"atom": "S27", "bonds_angstrom": {"W38": 2.345, "W6": 2.358}, "bond_angles_degrees": [81.5], "iao_charge": -0.35, "iao_charge_in_the_clean_stack": -0.19}, {"atom": "S13", "bonds_angstrom": {"W23": 2.335, "W12": 2.367}, "bond_angles_degrees": [81.8], "iao_charge": -0.35, "iao_charge_in_the_clean_stack": -0.18}, {"atom": "S16", "bonds_angstrom": {"W48": 2.368, "W1": 2.379}, "bond_angles_degrees": [80.4], "iao_charge": -0.38, "iao_charge_in_the_clean_stack": -0.2}, {"atom": "W38", "bonds_angstrom": {"S27": 2.345, "S28": 2.36, "S40": 2.387, "S39": 2.396, "S24": 2.407, "S25": 2.413}, "iao_charge": 0.52, "iao_charge_in_the_clean_stack": 0.43}, {"atom": "W23", "bonds_angstrom": {"S13": 2.335, "S14": 2.371, "S11": 2.392, "S10": 2.396, "S25": 2.41, "S24": 2.413}, "iao_charge": 0.52, "iao_charge_in_the_clean_stack": 0.43}], "distances_across_the_defect_angstrom": {"S15–S16": 3.06, "S14–S13": 3.08, "S28–S27": 3.09, "S15–S13": 3.21, "S15–S27": 3.23, "S14–S28": 3.28}, "largest_move_of_a_host_atom_angstrom": {"within 5 Å": 0.55, "beyond": 0.37}, "hirshfeld_spins": {"W38": 0.28, "W23": 0.27, "W1": 0.26, "W48": 0.26}, "hyperfine_couplings_MHz": [{"atom": "W23", "isotope": "W-183", "isotropic": -7.5, "principal_values": [-16.0, -6.6, 0.1]}, {"atom": "W38", "isotope": "W-183", "isotropic": -6.6, "principal_values": [-15.4, -6.2, 1.9]}, {"atom": "W1", "isotope": "W-183", "isotropic": -5.0, "principal_values": [-13.1, -4.0, 2.2]}, {"atom": "W48", "isotope": "W-183", "isotropic": -5.0, "principal_values": [-13.1, -4.4, 2.4]}], "localised_orbitals": [{"eV": 0.67, "spin": "down", "filling": 1.0, "share_on_the_near_atoms": 0.8, "largest_shares": {"S16": 0.3, "S15": 0.14, "S27": 0.1, "S13": 0.09}}, {"eV": 0.79, "spin": "down", "filling": 1.0, "share_on_the_near_atoms": 0.81, "largest_shares": {"S13": 0.22, "S27": 0.19, "S14": 0.17, "S28": 0.14}}, {"eV": 1.1, "spin": "up", "filling": 1.0, "share_on_the_near_atoms": 0.77, "largest_shares": {"W48": 0.13, "W1": 0.12, "W12": 0.07, "S14": 0.06}}, {"eV": 1.19, "spin": "up", "filling": 1.0, "share_on_the_near_atoms": 0.76, "largest_shares": {"W38": 0.13, "W23": 0.12, "W6": 0.08, "W12": 0.06}}, {"eV": 1.91, "spin": "down", "filling": 0.0, "share_on_the_near_atoms": 0.76, "largest_shares": {"W48": 0.14, "W1": 0.13, "W12": 0.09, "W6": 0.05}}, {"eV": 1.99, "spin": "down", "filling": 0.0, "share_on_the_near_atoms": 0.75, "largest_shares": {"W38": 0.13, "W6": 0.12, "W23": 0.11, "W12": 0.08}}, {"eV": 2.09, "spin": "up", "filling": 0.0, "share_on_the_near_atoms": 0.8, "largest_shares": {"S15": 0.1, "W12": 0.09, "W6": 0.09, "W1": 0.09}}], "included_correction_for_periodic_images_eV": 0.23, "near_atoms_angstrom": {"S14": [-0.21, -1.74, -1.52], "S28": [1.42, 1.1, -1.51], "S15": [-1.73, 1.01, 1.29], "S13": [-0.18, -1.8, 1.56], "S27": [1.49, 1.13, 1.59], "S16": [-1.98, 1.2, -1.75], "W23": [1.35, -2.65, 0.02], "W38": [2.98, 0.22, 0.02], "W12": [-1.73, -2.66, -0.02], "W6": [1.45, 2.88, 0.01], "W48": [-3.39, 0.22, -0.11], "W1": [-1.85, 2.87, -0.06], "S25": [2.91, -1.64, -1.51], "S24": [2.94, -1.65, 1.53], "S43": [-3.32, -1.62, 1.47], "S2": [-0.22, 3.71, 1.51], "S44": [-3.33, -1.69, -1.57], "S11": [1.38, -4.48, -1.53], "S40": [4.55, 1.12, -1.54], "S10": [1.39, -4.49, 1.56], "S39": [4.6, 1.1, 1.56]}}, "change of HSE06's formation energy in a cell of twice the area, eV": -0.03, "higher_forms_without_the_electronic_search": {"HSE06": [{"eV_higher": 0.0, "net_spin_moment_mu_B": 0}], "r²SCAN": [{"eV_higher": 0.02, "net_spin_moment_mu_B": 2}, {"eV_higher": 0.6, "net_spin_moment_mu_B": 0, "new_bonds_angstrom": {"S15–S16": 2.06}}, {"eV_higher": 0.77, "net_spin_moment_mu_B": 0, "new_bonds_angstrom": {"S13–S14": 2.07}}, {"eV_higher": 2.04, "net_spin_moment_mu_B": 0, "new_bonds_angstrom": {"S13–W48": 2.51, "S14–W48": 2.47}, "broken_bonds_angstrom": {"S46–W48": 3.9, "S47–W48": 3.71}}, {"eV_higher": 2.09, "net_spin_moment_mu_B": 0, "new_bonds_angstrom": {"S14–S16": 2.1, "S16–S28": 2.1}, "broken_bonds_angstrom": {"W1–S16": 3.93, "S16–W48": 3.86}}]}}, {"charge": "−3", "formation_energy_eV": {"HSE06": 11.41, "HISS": 11.63, "r²SCAN": 10.04}, "in_HSE06": {"net_spin_moment_mu_B": 1, "atoms": [{"atom": "S15", "bonds_angstrom": {"W1": 2.289, "W48": 2.328}, "bond_angles_degrees": [83.9], "iao_charge": -0.25, "iao_charge_in_the_clean_stack": -0.16}, {"atom": "S14", "bonds_angstrom": {"W23": 2.345, "W12": 2.356}, "bond_angles_degrees": [82.4], "iao_charge": -0.39, "iao_charge_in_the_clean_stack": -0.21}, {"atom": "S28", "bonds_angstrom": {"W6": 2.336, "W38": 2.343}, "bond_angles_degrees": [81.9], "iao_charge": -0.37, "iao_charge_in_the_clean_stack": -0.21}, {"atom": "S27", "bonds_angstrom": {"W38": 2.343, "W6": 2.357}, "bond_angles_degrees": [81.5], "iao_charge": -0.37, "iao_charge_in_the_clean_stack": -0.19}, {"atom": "S13", "bonds_angstrom": {"W23": 2.318, "W12": 2.383}, "bond_angles_degrees": [82.4], "iao_charge": -0.36, "iao_charge_in_the_clean_stack": -0.18}, {"atom": "S16", "bonds_angstrom": {"W48": 2.379, "W1": 2.38}, "bond_angles_degrees": [80.9], "iao_charge": -0.41, "iao_charge_in_the_clean_stack": -0.2}, {"atom": "W38", "bonds_angstrom": {"S28": 2.343, "S27": 2.343, "S40": 2.384, "S39": 2.394, "S24": 2.41, "S25": 2.424}, "iao_charge": 0.51, "iao_charge_in_the_clean_stack": 0.43}], "distances_across_the_defect_angstrom": {"S15–S16": 3.02, "S14–S13": 3.05, "S28–S27": 3.09, "S15–S13": 3.14, "S15–S27": 3.23, "S14–S28": 3.31}, "largest_move_of_a_host_atom_angstrom": {"within 5 Å": 0.52, "beyond": 0.54}, "hirshfeld_spins": {"W38": 0.32, "W6": 0.24, "W23": 0.12, "S15": 0.08}, "hyperfine_couplings_MHz": [{"atom": "S15", "isotope": "S-33", "isotropic": 12.8, "principal_values": [2.6, 3.8, 32.1]}, {"atom": "W38", "isotope": "W-183", "isotropic": -11.3, "principal_values": [-31.6, -10.7, 8.2]}, {"atom": "W6", "isotope": "W-183", "isotropic": -4.9, "principal_values": [-21.1, -3.7, 10.1]}, {"atom": "S13", "isotope": "S-33", "isotropic": 3.4, "principal_values": [-3.1, -2.6, 16.1]}], "localised_orbitals": [{"eV": 1.21, "spin": "down", "filling": 1.0, "share_on_the_near_atoms": 0.81, "largest_shares": {"S13": 0.23, "S16": 0.21, "S14": 0.18, "S15": 0.08}}, {"eV": 1.65, "spin": "up", "filling": 1.0, "share_on_the_near_atoms": 0.77, "largest_shares": {"W48": 0.13, "W12": 0.1, "W1": 0.1, "S14": 0.06}}, {"eV": 1.66, "spin": "down", "filling": 1.0, "share_on_the_near_atoms": 0.78, "largest_shares": {"W48": 0.17, "W12": 0.12, "W1": 0.12, "W23": 0.06}}, {"eV": 1.7, "spin": "up", "filling": 1.0, "share_on_the_near_atoms": 0.76, "largest_shares": {"W38": 0.15, "W6": 0.12, "W23": 0.09, "S15": 0.06}}, {"eV": 2.47, "spin": "down", "filling": 0.0, "share_on_the_near_atoms": 0.73, "largest_shares": {"W6": 0.14, "W38": 0.13, "W23": 0.07, "S15": 0.07}}, {"eV": 2.6, "spin": "up", "filling": 0.0, "share_on_the_near_atoms": 0.78, "largest_shares": {"W6": 0.09, "W1": 0.09, "S28": 0.07, "W38": 0.07}}, {"eV": 2.86, "spin": "down", "filling": 0.0, "share_on_the_near_atoms": 0.74, "largest_shares": {"W23": 0.1, "W1": 0.1, "W38": 0.08, "S15": 0.07}}], "included_correction_for_periodic_images_eV": 0.48, "near_atoms_angstrom": {"S13": [-0.16, -1.72, 1.51], "S14": [-0.18, -1.7, -1.55], "S15": [-1.66, 1.03, 1.26], "S28": [1.47, 1.16, -1.5], "S27": [1.55, 1.19, 1.59], "S16": [-1.92, 1.22, -1.74], "W23": [1.34, -2.63, -0.01], "W38": [3.03, 0.29, 0.01], "W12": [-1.76, -2.59, -0.04], "W6": [1.49, 2.94, 0.01], "W48": [-3.34, 0.2, -0.13], "W1": [-1.84, 2.89, -0.05], "S25": [2.92, -1.59, -1.52], "S24": [2.93, -1.6, 1.5], "S43": [-3.32, -1.6, 1.48], "S2": [-0.2, 3.75, 1.51], "S44": [-3.34, -1.67, -1.6], "S40": [4.6, 1.17, -1.55], "S39": [4.65, 1.15, 1.56]}}, "change of HSE06's formation energy in a cell of twice the area, eV": -0.1, "higher_forms_without_the_electronic_search": {"r²SCAN": [{"eV_higher": 0.83, "net_spin_moment_mu_B": 1, "new_bonds_angstrom": {"S15–S16": 2.06}}, {"eV_higher": 0.98, "net_spin_moment_mu_B": 1, "new_bonds_angstrom": {"S13–S14": 2.07}}, {"eV_higher": 1.01, "net_spin_moment_mu_B": 1, "new_bonds_angstrom": {"S27–S28": 2.06}}]}}, {"charge": "−4", "formation_energy_eV": {"HSE06": 13.79, "HISS": 14.13, "r²SCAN": 12.09}, "in_HSE06": {"net_spin_moment_mu_B": 0, "atoms": [{"atom": "S15", "bonds_angstrom": {"W1": 2.295, "W48": 2.302}, "bond_angles_degrees": [84.5], "iao_charge": -0.27, "iao_charge_in_the_clean_stack": -0.16}, {"atom": "S14", "bonds_angstrom": {"W12": 2.335, "W23": 2.361}, "bond_angles_degrees": [82.8], "iao_charge": -0.4, "iao_charge_in_the_clean_stack": -0.21}, {"atom": "S28", "bonds_angstrom": {"W6": 2.334, "W38": 2.349}, "bond_angles_degrees": [82.7], "iao_charge": -0.39, "iao_charge_in_the_clean_stack": -0.21}, {"atom": "S27", "bonds_angstrom": {"W6": 2.353, "W38": 2.356}, "bond_angles_degrees": [82.1], "iao_charge": -0.4, "iao_charge_in_the_clean_stack": -0.19}, {"atom": "S13", "bonds_angstrom": {"W23": 2.345, "W12": 2.356}, "bond_angles_degrees": [82.7], "iao_charge": -0.41, "iao_charge_in_the_clean_stack": -0.18}, {"atom": "S16", "bonds_angstrom": {"W48": 2.375, "W1": 2.391}, "bond_angles_degrees": [80.9], "iao_charge": -0.43, "iao_charge_in_the_clean_stack": -0.2}], "distances_across_the_defect_angstrom": {"S15–S16": 3.01, "S14–S13": 3.05, "S28–S27": 3.06, "S15–S13": 3.19, "S15–S27": 3.23, "S14–S28": 3.26}, "largest_move_of_a_host_atom_angstrom": {"within 5 Å": 0.59, "beyond": 0.7}, "localised_orbitals": [{"eV": 1.48, "spin": "both", "filling": 1.0, "share_on_the_near_atoms": 0.79, "largest_shares": {"S16": 0.31, "S15": 0.12, "S27": 0.11, "S28": 0.08}}, {"eV": 1.6, "spin": "both", "filling": 1.0, "share_on_the_near_atoms": 0.81, "largest_shares": {"S13": 0.22, "S14": 0.19, "S27": 0.18, "S28": 0.14}}, {"eV": 2.19, "spin": "both", "filling": 1.0, "share_on_the_near_atoms": 0.76, "largest_shares": {"W48": 0.13, "W1": 0.11, "W12": 0.1, "W23": 0.07}}, {"eV": 2.27, "spin": "both", "filling": 1.0, "share_on_the_near_atoms": 0.75, "largest_shares": {"W38": 0.14, "W6": 0.1, "W23": 0.09, "W1": 0.05}}, {"eV": 3.12, "spin": "both", "filling": 0.0, "share_on_the_near_atoms": 0.74, "largest_shares": {"W1": 0.09, "S15": 0.09, "W6": 0.08, "W12": 0.07}}], "included_correction_for_periodic_images_eV": 0.83, "near_atoms_angstrom": {"S14": [-0.23, -1.7, -1.53], "S13": [-0.2, -1.75, 1.51], "S28": [1.39, 1.13, -1.5], "S15": [-1.74, 1.03, 1.24], "S27": [1.47, 1.16, 1.55], "S16": [-2.0, 1.23, -1.75], "W23": [1.35, -2.61, -0.02], "W38": [2.97, 0.23, -0.01], "W12": [-1.76, -2.62, -0.03], "W6": [1.44, 2.92, -0.01], "W48": [-3.41, 0.23, -0.12], "W1": [-1.87, 2.91, -0.06], "S24": [2.92, -1.63, 1.5], "S25": [2.91, -1.62, -1.56], "S43": [-3.34, -1.59, 1.47], "S2": [-0.23, 3.75, 1.51], "S44": [-3.35, -1.67, -1.59]}}, "change of HSE06's formation energy in a cell of twice the area, eV": -0.23, "higher_forms_without_the_electronic_search": {"r²SCAN": [{"eV_higher": 1.02, "net_spin_moment_mu_B": 0, "new_bonds_angstrom": {"S15–S16": 2.06}}, {"eV_higher": 1.18, "net_spin_moment_mu_B": 0, "new_bonds_angstrom": {"S27–S28": 2.09}}, {"eV_higher": 1.55, "net_spin_moment_mu_B": 0, "new_bonds_angstrom": {"S13–W48": 2.5, "S14–W48": 2.47}, "broken_bonds_angstrom": {"S46–W48": 3.81, "S47–W48": 3.76}}]}}], "to_add_to_HSE06's_formation_energies_eV": {"with W from monolayer WS₂ that is in equilibrium with the element S": -2.72}, "charges_tried_and_not_held": {"r²SCAN": {"+4": "the charge or a change of bonds went elsewhere in the stack"}}, "agreement_of_the_functionals": {"formation_energies_of_one_sign": "9 of 9"}, "run_times": ["r²SCAN relaxation in our DFT code (198 atoms): 143 s on 16 vCPUs (AMD EPYC).", "search of the defect's forms with the learned potential PET-MAD, 2 runs (197 atoms): 193 to 220 s each on 16 vCPUs (AMD EPYC).", "r²SCAN single point with a search for lower states in our DFT code (198 atoms): 217 s on 16 vCPUs (AMD EPYC).", "r²SCAN rough single points on the proposed forms in our DFT code, 4 runs (197 atoms): 137 to 356 s each on 16 vCPUs (AMD EPYC 9755, Intel Xeon Platinum 8259CL, Intel Xeon Platinum 8488C).", "r²SCAN relaxation in our DFT code, 71 runs (197 to 198 atoms): 13 to 54 s each on one H100.", "relaxations with a learned potential, and not DFT, 16 runs (197 atoms): 5 to 14 s each on one shared H100.", "r²SCAN single point with a search for lower states in our DFT code, 8 runs (197 atoms): 15 to 28 s each on one H100.", "HSE06 relaxation in our DFT code (198 atoms): 1,190 s on 16 vCPUs (AMD EPYC).", "HSE06 single point with a search for lower states in our DFT code (198 atoms): 57 s on one H200.", "HSE06 relaxation in our DFT code, 20 runs (197 to 395 atoms): 20 to 231 s each on one H100.", "HSE06 single point with a search for lower states in our DFT code, 25 runs (197 atoms): 60 to 306 s each on one H100.", "HISS single point with a search for lower states in our DFT code, 10 runs (197 to 198 atoms): 77 to 348 s each on one H100.", "TASK single point with a search for lower states in our DFT code, 9 runs (197 atoms): 17 to 48 s each on one H100.", "TASK single point with a search for lower states in our DFT code (198 atoms): 602 s on 16 vCPUs (AMD EPYC).", "HSE06 relaxation in our DFT code (396 atoms): 54 s on one H200."]}